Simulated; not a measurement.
{"series": "A molecule breaks one of a surface atom's bonds (the etchant: HF; the proton's relay: H₂O; the surface: Ge(111), with one H on each top Ge atom; the site: 1; the atom's end groups at first: F; the kind of bond: one to the solid; the earlier steps' gas: HF)", "what_changes": "the number of earlier steps on that atom", "about": "These values are gathered from the members' own records, and the series may have further members that aren't given here. A pair of members is compared in the methods that have both. The methods disagree on it if two put it in opposite orders, each by more than any stated margin, and it's otherwise too close to tell if one is within that margin. Signs are counted likewise. A percentage is null where the mean size is within the margin. Agreement between methods doesn't show that they're right.", "quantities": [{"quantity": "the barrier from the lowest earlier minimum on the surface to the saddle, in eV"}, {"quantity": "the largest rise on the whole way from the reactants to the products, any desorption included, in eV"}, {"quantity": "the saddle's energy from the gas, in eV"}, {"quantity": "the adsorption energy, in eV", "methods_and_checks": ["Plane-wave PAW DFT on slabs in VASP 6.6.1, with no zero-point terms. A learned potential proposed the structures, r²SCAN+rVV10 converged them, and any other method is a single point on those. Where 17 saddles from the same search were set against experiments, mostly for small molecules on silicon and metals, r²SCAN+rVV10's energy from the gas was off by 0.38 eV on average (70% of their mean size), and too low in 16. Against seven measured activation energies of eliminations from silanes, halodisilanes and germanes in the gas, r²SCAN+rVV10 with zero-point terms was off by 0.18 eV on average (8%), and missed our mark on the changes between like reactions (0.28 eV off, or about 100% of their mean size). On those molecules ωB97M-V (7%) and CCSD(T) (5%) met our marks. The highest step of one atom's removal didn't predict the measured activation energies of eight whole etches of Si and SiO₂, and missed our mark. Three of those, all by halogens or their atoms, had a stage for which no path to a stable product was found, and the other five were off by 0.8 eV on average (about 80%). These checks, and any counts of repeated searches, are from calculations in our DFT code, another code. The quickest 26 of 28 steps that were searched afresh in both codes had the same sort of outcome, though in one a search found only a part of the path. Their r²SCAN+rVV10 barriers and other energies differed by a mean 0.018 eV (under 2%), and by at most 0.05 eV but for two reaction energies (0.13 and 0.28 eV), whose searches probably found different products. The other 2 weren't compared. RPBE has no dispersion term, so can put a state that dispersion binds, as it does a large adsorbed molecule, far too high. The methods' agreement is therefore also counted without it. A value “on a cluster” is a hybrid's on the slab, corrected to the named method on a cluster that is cut from it, and so isn't independent of that hybrid's."], "agreement": {"margin": 0.03, "all methods but RPBE and ωB97M-V on a cluster": {"on_each_pair's_order": {"agree": 0, "disagree": 1, "too_close_to_tell": 2}}, "all methods": {"on_each_pair's_order": {"agree": 0, "disagree": 1, "too_close_to_tell": 2}}, "HSE06-D3(BJ) against r²SCAN+rVV10": {"on_each_pair's_order": {"agree": 0, "disagree": 1, "too_close_to_tell": 2}, "mean_difference": 0.107, "mean_absolute_difference_as_percent_of_the_mean_size": 10.6}, "rev-vdW-DF2 against r²SCAN+rVV10": {"on_each_pair's_order": {"agree": 1, "disagree": 0, "too_close_to_tell": 2}, "mean_difference": 0.0733, "mean_absolute_difference_as_percent_of_the_mean_size": 7.3}, "RPBE against r²SCAN+rVV10": {"on_each_pair's_order": {"agree": 0, "disagree": 1, "too_close_to_tell": 2}, "mean_difference": 0.6, "mean_absolute_difference_as_percent_of_the_mean_size": 59.8}, "ωB97M-V on a cluster against r²SCAN+rVV10": {"on_each_pair's_order": {"agree": 0, "disagree": 0, "too_close_to_tell": 3}, "mean_difference": 0.123, "mean_absolute_difference_as_percent_of_the_mean_size": 12.3}}}, {"quantity": "the reaction energy, in eV", "methods_and_checks": ["Plane-wave PAW DFT on slabs in VASP 6.6.1, with no zero-point terms. A learned potential proposed the structures, r²SCAN+rVV10 converged them, and any other method is a single point on those. Where 17 saddles from the same search were set against experiments, mostly for small molecules on silicon and metals, r²SCAN+rVV10's energy from the gas was off by 0.38 eV on average (70% of their mean size), and too low in 16. Against seven measured activation energies of eliminations from silanes, halodisilanes and germanes in the gas, r²SCAN+rVV10 with zero-point terms was off by 0.18 eV on average (8%), and missed our mark on the changes between like reactions (0.28 eV off, or about 100% of their mean size). On those molecules ωB97M-V (7%) and CCSD(T) (5%) met our marks. The highest step of one atom's removal didn't predict the measured activation energies of eight whole etches of Si and SiO₂, and missed our mark. Three of those, all by halogens or their atoms, had a stage for which no path to a stable product was found, and the other five were off by 0.8 eV on average (about 80%). These checks, and any counts of repeated searches, are from calculations in our DFT code, another code. The quickest 26 of 28 steps that were searched afresh in both codes had the same sort of outcome, though in one a search found only a part of the path. Their r²SCAN+rVV10 barriers and other energies differed by a mean 0.018 eV (under 2%), and by at most 0.05 eV but for two reaction energies (0.13 and 0.28 eV), whose searches probably found different products. The other 2 weren't compared. RPBE has no dispersion term, so can put a state that dispersion binds, as it does a large adsorbed molecule, far too high. The methods' agreement is therefore also counted without it. A value “on a cluster” is a hybrid's on the slab, corrected to the named method on a cluster that is cut from it, and so isn't independent of that hybrid's."], "agreement": {"margin": 0.03, "all methods but RPBE and ωB97M-V on a cluster": {"on_each_pair's_order": {"agree": 2, "disagree": 0, "too_close_to_tell": 1}}, "all methods": {"on_each_pair's_order": {"agree": 1, "disagree": 1, "too_close_to_tell": 1}}, "HSE06-D3(BJ) against r²SCAN+rVV10": {"on_each_pair's_order": {"agree": 2, "disagree": 0, "too_close_to_tell": 1}, "mean_difference": 0.133, "mean_absolute_difference_as_percent_of_the_mean_size": 72.7}, "rev-vdW-DF2 against r²SCAN+rVV10": {"on_each_pair's_order": {"agree": 2, "disagree": 0, "too_close_to_tell": 1}, "mean_difference": 0.12, "mean_absolute_difference_as_percent_of_the_mean_size": 65.5}, "RPBE against r²SCAN+rVV10": {"on_each_pair's_order": {"agree": 1, "disagree": 1, "too_close_to_tell": 1}, "mean_difference": 0.143, "mean_absolute_difference_as_percent_of_the_mean_size": 234.5}, "ωB97M-V on a cluster against r²SCAN+rVV10": {"on_each_pair's_order": {"agree": 1, "disagree": 0}, "mean_difference": 0.045, "mean_absolute_difference_as_percent_of_the_mean_size": 26.5}}}]}